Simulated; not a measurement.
{"material": "amorphous Hf₅₄Si₃₉Al₇ oxynitride with 50% N", "nominal_atomic_percent": {"Al": 2.72, "Hf": 21.0, "N": 30.56, "O": 30.56, "Si": 15.16}, "how_its_cells_were_made": "The learned potential PET-MAD-S 1.6 cooled 6 melts of about 100 atoms (starting temperature 4300 to 4400 K) at 95 to 97 K/ps, with its pressure corrected to DFT's, to 45% of their starting temperature, and then to 300 K in a few ps. VASP, in r²SCAN+rVV10 without spin, then relaxed each glass's atoms and volume at 0 K. Springs kept the hot anions from pairing. So fast a quench leaves more disorder than a real glass has, and the composition may really crystallise or unmix.", "cell": "Number 6 of 6. One cell's values scatter about the glass's.", "atoms_in_the_cell": {"Al": 2, "Hf": 21, "N": 30, "O": 30, "Si": 15}, "structure": {"method": "A learned potential's quench, last relaxed in r²SCAN+rVV10 by our DFT code.", "cubic_cell_side_angstrom": 10.589, "positions_angstrom": {"Al": [[2.56, 0.91, 3.38], [9.4, 4.27, 4.93]], "Hf": [[5.27, 10.44, 4.31], [4.02, 0.11, 9.66], [7.42, 1.87, 5.69], [1.57, 5.56, 3.18], [9.37, 4.76, 1.25], [2.78, 4.78, 10.01], [0.96, 10.17, 1.11], [4.17, 1.97, 6.89], [3.84, 8.02, 1.66], [5.97, 4.95, 1.43], [5.81, 7.23, 9.16], [7.4, 5.65, 6.59], [6.35, 3.63, 9.16], [7.01, 7.53, 2.48], [8.66, 9.2, 10.45], [8.52, 1.73, 0.71], [8.56, 10.14, 3.04], [2.46, 9.77, 6.45], [8.41, 8.62, 7.35], [4.72, 7.11, 4.75], [5.51, 4.02, 4.38]], "N": [[2.55, 9.8, 4.23], [7.86, 2.37, 7.89], [0.68, 7.26, 4.21], [9.62, 2.2, 5.69], [9.52, 4.42, 7.16], [9.59, 0.08, 1.26], [3.09, 7.01, 3.38], [1.76, 8.52, 8.05], [2.11, 2.75, 9.93], [8.71, 8.14, 3.35], [1.76, 1.9, 4.69], [7.45, 3.91, 5.24], [7.52, 8.12, 9.31], [2.8, 0.84, 7.9], [0.19, 8.38, 10.48], [6.4, 7.78, 6.66], [0.41, 5.61, 9.57], [2.87, 3.64, 6.5], [5.09, 5.4, 5.96], [7.13, 10.37, 7.18], [4.57, 10.1, 6.15], [5.5, 3.3, 2.43], [5.82, 5.9, 3.32], [6.71, 5.39, 8.51], [3.36, 5.95, 8.26], [5.33, 8.62, 3.29], [1.28, 0.11, 9.76], [10.19, 2.89, 0.74], [4.93, 9.15, 8.72], [5.4, 2.03, 5.26]], "O": [[4.75, 4.49, 10.45], [5.02, 1.39, 0.37], [7.75, 6.01, 1.27], [0.2, 6.2, 1.59], [4.69, 3.63, 8.02], [4.32, 0.95, 2.86], [9.72, 9.66, 8.54], [0.12, 2.08, 8.22], [9.49, 8.64, 5.75], [9.11, 6.77, 7.73], [3.08, 4.27, 3.95], [1.0, 6.14, 7.0], [2.46, 6.66, 0.4], [7.48, 3.59, 0.36], [1.93, 4.19, 1.45], [5.54, 1.4, 8.53], [3.1, 7.62, 6.11], [10.23, 0.32, 3.85], [1.75, 1.41, 1.8], [9.36, 4.3, 3.08], [7.78, 0.51, 9.83], [7.37, 9.17, 1.4], [7.06, 1.21, 2.07], [3.45, 9.69, 0.69], [1.68, 8.61, 2.1], [7.28, 0.19, 4.47], [0.72, 4.42, 4.73], [0.69, 0.05, 6.3], [8.95, 6.1, 5.1], [5.31, 7.06, 0.65]], "Si": [[5.69, 9.32, 7.17], [3.97, 4.82, 7.1], [1.52, 1.55, 8.85], [10.33, 5.69, 7.95], [0.65, 9.26, 9.04], [2.08, 3.52, 5.03], [1.29, 2.78, 0.87], [1.9, 8.3, 3.71], [2.28, 7.03, 7.43], [0.79, 6.8, 0.15], [9.53, 2.77, 7.36], [7.12, 0.9, 8.39], [0.25, 1.1, 5.15], [5.47, 1.74, 1.87], [9.66, 7.51, 4.61]]}}, "density": {"method": "The volume that VASP's r²SCAN+rVV10 gave after the learned potential's quench.", "known_error": "It was 4% from the measured density (root mean square) in 45 oxide glasses and dense films.", "g_per_cm3": 7.17}, "thermal_conductivity": {"method": "Calculated by the harmonic theory of Allen and Feldman, in r²SCAN+rVV10 without spin, by our plane-wave PAW DFT code. That relaxed the cell's atoms again at its volume, to 0.003 eV/Å, and found its force constants by perturbation theory, at 500 eV and Γ. They were interpolated to 4×4×4 wavevectors, with the long-ranged forces of the Born charges. A mode's diffusivity sums its couplings to the others by the heat flux, and we gave that sum's delta function a Gaussian's standard deviation of 1.4 meV, which is four spacings of the lower half of the modes. The modes have Bose–Einstein statistics, and the structure is frozen at every temperature. Anharmonicity, the long free paths of sound waves, any electrons' heat and a film's interfaces are left out.", "known_error": "It usually reads low, and it failed its check on films. For about 55 bulk oxide glasses at room temperature, it gave a median 0.8 of the measured value, and 0.65 to 1.1 for eight in ten. About a quarter of those were measured as diffusivities, which we multiplied by our own heat capacities. For 19 oxide and nitride films the median was 0.8 too, but that range was 0.5 to 1.6, and it predicted the changes between one laboratory's films no better than assuming none. In–Zn and In–Ga–Zn oxides read 0.45 to 0.75, and no oxide of Hf or Zr could be checked. Other temperatures are nearly unchecked, and the cold values can be much lower still, as Si₃N₄'s was at 100 K.", "at_300_k_w_per_m_k": 0.727, "along_x_y_and_z_at_300_k_w_per_m_k": [0.688, 0.793, 0.701], "by_temperature_w_per_m_k": {"100 K": 0.339, "150 K": 0.472, "200 K": 0.58, "250 K": 0.663, "300 K": 0.727, "400 K": 0.813, "500 K": 0.864, "600 K": 0.897}}, "dielectric_response": {"method": "Perturbation theory in r²SCAN+rVV10 by our DFT code, on a shifted 2×2×2 mesh, with the ions' part from the harmonic modes at Γ. One soft mode can dominate that part in a cell.", "known_error": "These weren't themselves checked against measurements. In 356 oxide cells both constants were a median 2% above those of a method in VASP, whose static constant erred by about 25% against measured oxides. That one was 1.6 to 1.8 times too high for five of nine films with much La or Zr, and only 0.4 to 0.6 of the four highest measured constants, those of Nb₂O₅, SrTa₂O₆, LaLuO₃ and a bismuth borate.", "electronic_dielectric_constant": 4.81, "static_dielectric_constant": 19.9, "mean_born_charges_e": {"Al": 3.17, "Hf": 4.76, "N": -2.88, "O": -2.39, "Si": 3.46}}, "run_times": ["r²SCAN+rVV10 relaxation, perturbation theory with a field and Allen–Feldman sums in our DFT code (98 atoms): 714 s on 16 vCPUs (AMD EPYC)."]}